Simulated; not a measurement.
{"formula": "PdGa", "space_group": "P2_13", "property": "sound speeds, the Debye temperature, and rough estimates of the thermal conductivity", "method": {"name": "Christoffel's equation for sound, starting from the crystal as relaxed in vdW-DF2", "program": "VASP 6.6.1", "run_in": "vdW-DF2", "by_quantity": ["Debye temperature, longitudinal speed of sound, transverse speed of sound: vdW-DF2, from the elastic constants"], "in_general": "The elastic constants, from strained cells in the ground state's own method, give the speeds and the Debye temperature. Cahill's model gives the conductivity of a glass, and Slack's formula a rough one for the crystal, with no scattering calculated and the anharmonicity guessed from Poisson's ratio. In our test on 51 measured crystals, with r²SCAN's elastic constants, Slack's was typically off by a factor of 2.6, either way. The ground state's own program gives the stresses. Our own scripts fit the elastic constants to them, and apply the published formulas."}, "structure": {"cell": {"a": 5.192}, "sites": [["Pd", "4a", 0.3704, 0.3704, 0.3704], ["Ga", "4a", 0.6614, 0.6614, 0.6614]], "relaxed_in": "vdW-DF2", "starting_structure": "a measured one from the Crystallography Open Database"}, "values": {"longitudinal_sound_speed_of_a_polycrystal_in_km/s": 3.24, "shear_sound_speed_of_a_polycrystal_in_km/s": 1.74, "Debye_mean_of_the_sound_speeds_in_km/s": 1.94, "highest_sound_speed_in_any_direction_in_km/s": 3.34, "lowest_sound_speed_in_any_direction_in_km/s": 1.55, "acoustic_impedance_of_a_polycrystal_in_MRayl": 27.1, "Debye_temperature_from_the_elastic_constants_in_K": 222, "least_lattice_thermal_conductivity_at_300_K_by_Cahill's_model_in_W/(m_K)": 0.53, "lattice_thermal_conductivity_at_300_K_by_Slack's_formula_in_W/(m_K)": null}, "notes_on_the_results": {"notes": ["Sound, from the elastic constants by VASP's vdW-DF2: in a polycrystal 3.24 km/s lengthwise and 1.74 in shear, from a bulk modulus of 54.0 GPa, a shear modulus of 25.3 GPa and a density of 8.36 g/cm³. Its acoustic impedance is 27.1 MRayl.", "The three waves' speeds in km/s are 3.11, 1.88 and 1.88 along a. Over all directions they range from 1.55 to 3.34.", "Debye temperature: 222 K, from a mean speed of 1.94 km/s, which is over the single crystal's directions and weights the slowest waves most.", "Cahill's model gives 0.53 W/(m K) at 300 K for the conductivity that its lattice would have as a glass, which is roughly the least that it could have.", "In vdW-DF2 it is a metal, whose electrons carry and scatter heat, so Slack's estimate is left out."]}, "run_times": {"this_calculation": ["The learned potential PET-OMat, finite-difference Hessian to precondition DFT's relaxation, 2 runs (8 atoms): 11 to 12 s each on 4 vCPUs (AMD EPYC).", "VASP, vdW-DF2 relaxation in a fixed cell for the elastic constants, 2 runs (8 atoms, 13×13×13 k-mesh): 38 min (3 steps) and 54 min (4 steps) on 16 vCPUs.", "Together these used 25 vCPU-hours."]}}